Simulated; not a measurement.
{"formula": "SnS2", "space_group": "Fd-3m", "property": "point defect", "of": {"defect": "Cl on S's site"}, "method": {"name": "HSE06 supercell at one k-point, with the atoms held where r²SCAN left them after a search in PBEsol, and corrected for its size", "program": "VASP 6.6.1, with our DFT code for the band gap and the permittivities, and pydefect 0.10.1 for the correction", "known_error": "Twenty donors' levels were 0.13 eV from measured ones on average, but the eight deeper than 0.1 eV were 0.3 off and the worst 1.2."}, "notes": ["Charges from +1 to −1 were calculated, in a supercell of 48 atoms whose images lie 10.4 Å apart. There, at one mean-value k-point, away from Γ, VASP relaxed eight defect structures with PBEsol, and then, with r²SCAN, the best at each charge that the defect held. A relaxation stops, often at its first step in the second functional, once it is predicted to gain under 4 meV more in the first or 8 meV in the second, and that gain is counted. One that runs out of steps may have up to 50 meV left. The size correction (after Kumagai and Oba) uses a static permittivity of 12.6.", "Only the nearest neighbours are listed, so longer bonds may be left out.", "A shallow level's depth isn't the hybrid's own, since the model takes its mass and permittivity from the study in r²SCAN.", "The remaining notes are on the crystal's structure and ground state.", "The gap in r²SCAN is typically 20 to 30% too narrow, by our tests."], "caution": "Some of these results are doubtful; see the notes after them.", "values": {"host_band_gap_eV": 2.08, "stable_charges": [1, 0], "transition_levels": [{"charges": "+1/0", "above_valence_band_eV": 2.03, "below_conduction_band_eV": 0.04, "kind": "shallow donor"}]}, "structure": {"origin_choice": 2, "cell": {"a": 10.44}, "sites": [["Sn", "16c", 0, 0, 0], ["S", "32e", 0.2469, 0.2469, 0.2469]], "relaxed_in": "r²SCAN", "starting_structure": "a calculated one from the Materials Project"}, "ground_state": {"method": "r²SCAN", "program": "our DFT code", "energy_above_hull_meV_per_atom": 0, "magnetic_order": "none"}, "notes_on_the_results": {"notes": ["VASP then ran HSE06 on five of the defect's structures and on the perfect cell, with the atoms held. Those are the states that were stable in r²SCAN or might become so, and the hybrid hasn't tested any other charge. The valence-band top is the perfect cell's highest level, moved by r²SCAN's step from its k-point to the true top, and the gap of 2.1 eV is HSE06's by our DFT code. These values leave out spin–orbit coupling, which hardly changes the ground state's gap.", "As the Fermi level rises through the gap, the defect's charge goes from +1 to 0. (+1/0) is shallow: no deeper state of its electron was found, and a hydrogen-like model with a calculated band mass of 0.5 free-electron masses binds it by roughly 0.043 eV. No negative state was found to be stable in the gap (though the crossing (+1/−1) lies only 0.12 eV inside the conduction band).", "Counting from the valence-band top, the study from r²SCAN's energies, in the same gap, has (+1/0) shallow, about 0.043 eV from the conduction-band bottom by a hydrogen-like model.", "At a charge of +1, it has 3 Sn at 2.75 to 2.78 Å, where S had 3 Sn at 2.58 Å.", "At a charge of −1 the extra electrons spread widely from each of the search's usual starting structures that settled in PBEsol, whose conduction band lies too low. So two distorted starting structures were relaxed again at a k-point where that band lies 0.50 eV higher. The lowest structure that kept those electrons localised was relaxed in r²SCAN at the usual k-point, but gave no such state there. A DX centre isn't ruled out.", "These further numbers aren't settled. Another state at a charge of 0 isn't counted, since some of the charge is in a band. If it is counted, then by HSE06's own states, at +1, 0 and −1, (+1/0) lies 0.18 eV inside the conduction band. The energy of so spread an electron depends on the cell. At its one k-point, the perfect crystal's lowest empty level lies 0.45 eV above the conduction-band bottom, and the electron gains up to 0.11 eV by exchange with itself.", "Another form of this crystal is 4 meV per atom lower, so this one may be unstable to a distortion that this supercell can't hold."]}, "run_times": {"this_property": ["Our DFT code, HSE06 single point (12 atoms, 3×3×3 k-mesh): 15 s on 16 vCPUs (AMD EPYC).", "Our DFT code, HSE06 single point with band energies (12 atoms, 3×3×3 k-mesh, bands at 1 k-point): 16 s on 16 vCPUs (AMD EPYC).", "Our DFT code, r²SCAN single point with band energies (12 atoms, 4×4×4 k-mesh, bands at 4 k-points): 7 s on 4 vCPUs (Intel Xeon 6975P-C).", "Our DFT code, r²SCAN DFPT Γ-point phonons, permittivity and Born charges with their ground state (12 atoms, 4×4×4 k-mesh, further k-points of its own for the field's response): 62 s on 4 vCPUs (Intel Xeon 6975P-C).", "pydefect, finite-size charge corrections, 13 runs: 2 to 5 s each on 4 vCPUs (Intel Xeon), summing to 33 s.", "Its runs, timed or not, include those on the perfect crystal, and the semilocal search for the defect's structures."]}}